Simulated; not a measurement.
{"formula": "NaTaF6", "space_group": "Fm-3m", "property": "relaxed structure and formation energy", "method": {"name": "r²SCAN", "program": "dft", "known_error": "On oxides and halides in our tests, it missed measured formation enthalpies by 0.07 eV per atom and volumes by 1% on average. Its competing phases and elements may have used any of our builds. Put on one zero, their energies agreed within 0.13 meV per atom in nine of ten, but about one magnetic run in fifty ended in another state."}, "notes": ["A learned potential took the relaxation's first steps, and DFT finished it. No distortion of lower symmetry was looked for, except any that an order of spins or orbitals brings, so the crystal may be unstable against one.", "The values with spin–orbit coupling rest on a further run, with no atom moved. All the others leave it out.", "The hull is built from a list of measured and predicted phases of these elements, in the same method. Most of those were relaxed by a learned potential and then loosely by DFT, which in a few left the potential's cell as it was.", "In our tests the cohesive energies of 22 transition metals missed by 0.4 eV per atom on average, and a compound carries its elements' errors in proportion.", "The formation energy is relative to bcc Na, bcc Ta and F₂ molecules.", "The gap of a halide in r²SCAN is typically 25 to 35% too narrow, by our tests.", "With spin–orbit coupling a gap in r²SCAN is usually too narrow, so it needn't be nearer the real one than the gap without."], "structure": {"cell": {"a": 8.352}, "sites": [["Na", "4a", 0, 0, 0], ["Ta", "4b", 0.5, 0.5, 0.5], ["F", "24e", 0.2719, 0, 0]], "relaxed_in": "r²SCAN", "before_relaxation": {"source": "a calculated one, made by putting other elements into a structure from the Materials Project or the Crystallography Open Database and relaxing it with the learned potential PET-OMat", "space_group": "Fm-3m", "cell": {"a": 8.489}, "sites": [["Na", "4a", 0, 0, 0], ["Ta", "4b", 0.5, 0.5, 0.5], ["F", "24e", 0.2732, 0, 0]]}}, "values": {"formation_energy_eV_per_atom": -3.473, "energy_above_hull_meV_per_atom": 0, "cohesive_energy_eV_per_atom": 5.26, "band_gap_eV": 7.15, "gap_is_direct": true, "least_direct_gap_eV": 7.15, "density_g_per_cm3": 3.62, "volume_Å3_per_atom": 18.21, "magnetic_order": "none", "formation_energy_with_spin_orbit_eV_per_atom": -3.471, "band_gap_with_spin_orbit_eV": 6.99, "least_direct_gap_with_spin_orbit_eV": 6.99, "dimensions_of_bonding": 3, "is_polar": false, "nearest_neighbours_Å": {"Ta–F": 1.91, "Na–F": 2.27}, "neighbours": {"Na": "6 F at 2.27 Å [NaF₆ octahedron]", "Ta": "6 F at 1.91 Å [TaF₆ octahedron]", "F": "1 Ta at 1.91 Å and 1 Na at 2.27 Å"}, "lowest_mixture_of_other_formulas": [{"formula": "TaF5", "space_group": "C2/m", "share_of_atoms": 0.5, "formation_energy_eV_per_atom": -3.468, "structure_is_from": "the Materials Project"}, {"formula": "Na3TaF8", "space_group": "C2/c", "share_of_atoms": 0.5, "formation_energy_eV_per_atom": -3.343, "structure_is_from": "the Materials Project"}], "energy_above_that_mixture_meV_per_atom": -67}, "notes_on_the_results": {"notes": ["Through its 6 F, Na shares corners with 6 Ta. Through its 6 F, Ta shares corners with 6 Na.", "Another structure of this formula, one built by analogy with a form of LiTaF₆, in space group R-3, is level with the crystal, and its volume is about 5% smaller.", "No moments survive from a start with parallel spins.", "The band gap is direct, at Γ."]}, "run_times": {"relaxation_and_ground_state": ["r²SCAN single point, 3 runs (8 atoms): from 4 s (4×4×4 k-mesh) to 6 s (7×7×7 k-mesh) on 4 vCPUs, summing to 15 s.", "r²SCAN relaxation (8 atoms, 4×4×4 k-mesh, 5 steps): 7 s on 4 vCPUs (AMD EPYC).", "r²SCAN single point with band energies, 2 runs (8 atoms, 4×4×4 k-mesh): 5 s (bands at 2 k-points) and 6 s (bands at 32 k-points) on 4 vCPUs (AMD EPYC).", "r²SCAN+SOC single point with band energies (8 atoms, 4×4×4 k-mesh, bands at 6 k-points): 11 s on 4 vCPUs (Intel Xeon).", "r²SCAN+SOC single point with band energies (8 atoms, 4×4×4 k-mesh, with a search for the band edges over many further k-points): 7 s on 16 vCPUs (AMD EPYC).", "Together these used 4.8 vCPU-minutes."]}}